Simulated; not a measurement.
{"formula": "Na3Rh(NO2)6", "space_group": "R-3m", "property": "lattice thermal conductivity", "of": {"temperature_K": 300}, "method": {"name": "the phonons' Boltzmann equation with three-phonon, four-phonon and isotope scattering, and wave-like tunnelling between branches, on forces from r²SCAN", "program": "The DFT code, phono3py 4.13 and FourPhonon 1.3, with our own scripts for the force constants", "known_error": "In our tests near 300 K, some in PBEsol, crystals that were too anharmonic for this method or had imaginary modes came out at 0.3 to 4 times the measured value."}, "notes": ["An element's sites are numbered in the order in which the structure lists them.", "Wavevectors q are in the reciprocal axes of the conventional cell.", "The remaining notes are on the crystal's structure and ground state.", "In our tests on compounds of Rh, Ir, Pd, Pt or Au with oxygen or a halogen, the gap in r²SCAN was typically 30 to 50% narrower than HSE06's, which may itself be too wide."], "caution": "Some of these results are doubtful; see the notes after them.", "structure": {"cell": {"a": 7.945, "c": 14.718}, "sites": [["Na", "3a", 0, 0, 0], ["Na", "6c", 0, 0, 0.2328], ["Rh", "3b", 0, 0, 0.5], ["N", "18h", 0.1259, 0.8741, 0.5773], ["O", "18h", 0.1244, 0.8756, 0.6607], ["O", "18h", 0.1283, 0.8717, 0.1291]], "relaxed_in": "r²SCAN", "starting_structure": "a measured one from the Crystallography Open Database"}, "values": {"conductivity_W_per_m_K": null}, "ground_state": {"method": "r²SCAN", "program": "dft", "energy_above_hull_meV_per_atom": 65, "magnetic_order": "none"}, "notes_on_the_results": {"notes": ["The conductivity isn't settled, since the calculation gives its phonons a mean width of 14.9% of their frequencies, which is too wide for the method, whose limit is 8%. That width may be the method's error, since the crystal has stiff bonds, with phonons up to 1535 cm⁻¹, and where such bonds swing, as in a molecular ion, this method can overstate four-phonon scattering. Without four-phonon scattering, whose calculated rates are unsure once they are so high, the mean width would be 4.0%. The fitted force constants give no imaginary phonon.", "The solution itself came to 0.98 W/(m K), as a mean over directions. That and the figures below may be far off, and count as no values. In our tests, crystals that were too anharmonic mostly came out at 0.4 to 0.9 times their measured conductivities, but CuI at 4 times. The force constants were fitted to the forces in 64 randomly displaced supercells, with Born charges found by perturbation theory with r²SCAN.", "By direction, the solution came to 0.86 W/(m K) in the plane of a and b, and 1.21 along c.", "The heat capacity is 2.28 MJ/(m³ K). In displacements as large as classical thermal motion's, the cubic forces are 15% of the harmonic ones. The strongest bonds set that figure, which says little of a loosely held atom. Over all the modes, most of which carry little heat, the phonons' widths are on average 14.9% of their frequencies, and would be 4.0% without four-phonon scattering. Four-phonon collisions make 39% of the scattering of those that carry the heat.", "Half of the heat is carried by phonons below 46 cm⁻¹, and nine tenths below 123, in a spectrum that reaches 1535 and whose widest gap runs from 874 to 1341. Half is carried by free paths of over 4.9 nm, in modes that hold 0.84% of the heat capacity. Half is carried by phonons that are faster than 2.5 km/s, and half by those that live longer than 1.9 ps. These medians follow whichever modes still carry the heat, so more scattering can raise them.", "By frequency, 35% of the heat is carried below 40 cm⁻¹, and from there, in steps of 20 cm⁻¹, the shares are 35, 12, 5, 3, 2, 1, 1 and 1%, with 5% above 200. By branch, counted from the lowest at each wavevector, the first 6 carry 26, 29, 11, 17, 1 and 1%, and the other 60 together 15%.", "These are the 8 modes with the largest shares of the heat on this mesh of 225 wavevectors, each with its number of equivalent wavevectors, its frequency, speed and lifetime, and their joint share: branch 4 at q = (0, 0, 1/3), ×2, 36 cm⁻¹, 4.6 km/s, 9.0 ps, 6.9%; branch 3 at q = (1/5, 0, 0), ×6, 44 cm⁻¹, 4.4 km/s, 2.2 ps, 5.8%; branch 2 at q = (1/5, 0, 0), ×6, 27 cm⁻¹, 2.9 km/s, 5.0 ps, 5.6%; branch 2 at q = (1/5, 0, 1/3), ×6, 30 cm⁻¹, 2.5 km/s, 6.8 ps, 4.8%; branch 1 at q = (0, 1/5, 1/3), ×6, 30 cm⁻¹, 2.6 km/s, 6.2 ps, 4.8%; branch 1 at q = (1/5, 0, 0), ×6, 21 cm⁻¹, 2.4 km/s, 5.5 ps, 4.4%; branch 4 at q = (0, 1/5, 1/3), ×6, 55 cm⁻¹, 4.0 km/s, 1.8 ps, 3.2%; branch 2 at q = (0, 1/5, 1/3), ×6, 34 cm⁻¹, 2.5 km/s, 3.6 ps, 2.6%. The modes nearest Γ also stand for the longer waves that the mesh misses, so their shares, and those of the lowest frequencies, depend on the mesh. The four-phonon rates are sampled at random, so the lifetime and share of a mode that is scattered mostly that way can be far off.", "It would be 68% higher without four-phonon scattering, the same with one isotope of each element, and the same by relaxation times, which treat every collision as resisting the flow. Tunnelling between modes gives 41% of it, or 0.40 W/(m K), which is left out of the shares of the heat above. Our own correction for the longest sound waves, which phono3py's mesh samples poorly, gives 10% of the conductivity. In grains of 100 nm, whose walls scatter every phonon, it is 0.93 W/(m K), or 95% as much. That includes 0.40 W/(m K) of tunnelling, which was calculated again with the walls' scattering added to the modes' widths. Of the heat in those grains, tunnelling aside, half is carried below 48 cm⁻¹ and nine tenths below 131, and the lowest three branches carry 66%. With tunnelling, the conductivity within such a grain is 0.83 W/(m K) along a, 0.83 along b and 1.13 along c. Tunnelling isn't calculated again for the mean values without four-phonon scattering and with one isotope of each element, but is held at 0.40 W/(m K).", "By the fitted force constants, the lowest optical mode at Γ is 29 cm⁻¹, moving the atoms mostly perpendicular to c, with 84% of its kinetic energy on O (77% on O1) and 16% on N; and the lowest mode of the waves that double the cell, at q = (1/2, 0, 1/2), is 37 cm⁻¹, moving the atoms mostly perpendicular to c, with 46% of its kinetic energy on O (33% on O1 and 14% on O2), 20% on Rh, 18% on N and 16% on Na (16% on Na2). Under 40 cm⁻¹ the fit can be off by tens of cm⁻¹, and can hide a weak instability. A mode can be low because its atoms are heavy, so these shares needn't show which atom is held most loosely.", "At 300 K its phonons are strongly damped. Heat then also shifts their frequencies, which is left out, and can change the value by a third or more. The widths and the four-phonon share may be too high, and the conductivity too low, since the crystal has stiff bonds, with phonons up to 1535 cm⁻¹, and where such bonds swing, as in a molecular ion, this method can overstate four-phonon scattering.", "In its harmonic spectrum, by frozen waves, a mode at Γ or on the zone's boundary is too soft, beside the calculation's noise, to be sure of its frequency or that it's real."]}, "run_times": {"this_property": ["Drawing of randomly displaced supercells: 3 s on 4 vCPUs (AMD EPYC).", "r²SCAN single point, 58 runs: from 7 s (66 atoms, 2×2×2 k-mesh) to 18 s (88 atoms, 2×2×2 k-mesh) on 16 vCPUs (AMD EPYC), summing to 10 min.", "r²SCAN single point, 10 runs: from 14 s (88 atoms, 2 k-points) to 28 s (66 atoms, 4 k-points) on 4 vCPUs, summing to 3.7 min.", "r²SCAN DFPT permittivity and Born charges with their ground state (22 atoms, 50 k-points, further k-points of its own for the field's response): 13 s on 16 vCPUs (AMD EPYC).", "phono3py and FourPhonon, phonon Boltzmann transport with three-phonon scattering and randomly sampled four-phonon processes, after a fit of force constants to given forces (22 atoms, 225 three-phonon q-points): 2.9 min on 16 vCPUs (AMD EPYC).", "Together these used 3.9 vCPU-hours."]}}